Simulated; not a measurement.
{"formula": "Ba4CaTa3O12", "space_group": "Im-3m", "property": "relaxed structure and formation energy", "method": {"name": "r²SCAN", "program": "dft", "known_error": "On oxides and halides in our tests, it missed measured formation enthalpies by 0.07 eV per atom and volumes by 1% on average. Its competing phases and elements may have used any of our builds. Put on one zero, their energies agreed within 0.13 meV per atom in nine of ten, but about one magnetic run in fifty ended in another state."}, "notes": ["A learned potential took the relaxation's first steps, and DFT finished it. No distortion of lower symmetry was looked for, except any that an order of spins or orbitals brings, so the crystal may be unstable against one.", "The values with spin–orbit coupling rest on a further run, with no atom moved. All the others leave it out.", "The hull is built from a list of measured and predicted phases of these elements, in the same method. Most of those were relaxed by a learned potential and then loosely by DFT, which in a few left the potential's cell as it was.", "In our tests the cohesive energies of 22 transition metals missed by 0.4 eV per atom on average, and a compound carries its elements' errors in proportion.", "The states at the Fermi level are averaged over about 0.1 eV.", "A label such as O1 counts that element's sites, in the structure's order.", "The formation energy is relative to bcc Ba, fcc Ca, bcc Ta and O₂ molecules.", "Our list of phases has no other structure of this formula, so none was compared.", "This is the lowest state found from five collinear starts."], "caution": "Some of these results are doubtful; see the notes after them.", "structure": {"cell": {"a": 8.318}, "sites": [["Ba", "8c", 0.25, 0.25, 0.25], ["Ca", "2a", 0, 0, 0], ["Ta", "6b", 0, 0.5, 0.5], ["O", "12d", 0.25, 0, 0.5], ["O", "12e", 0.2684, 0, 0]], "relaxed_in": "r²SCAN", "before_relaxation": {"source": "a calculated one from the Alexandria database", "space_group": "Im-3m", "cell": {"a": 8.4}, "sites": [["Ba", "8c", 0.25, 0.25, 0.25], ["Ca", "2a", 0, 0, 0], ["Ta", "6b", 0, 0.5, 0.5], ["O", "12d", 0.25, 0, 0.5], ["O", "12e", 0.2684, 0, 0]]}}, "values": {"formation_energy_eV_per_atom": -3.254, "energy_above_hull_meV_per_atom": 50, "cohesive_energy_eV_per_atom": 6.66, "band_gap_eV": 0.0, "states_at_fermi_level_per_eV_per_atom": 0.27, "unenhanced_sommerfeld_coefficient_mJ_per_K2_per_mol_of_atoms": 0.64, "density_g_per_cm3": 7.64, "volume_Å3_per_atom": 14.39, "magnetic_order": "none", "formation_energy_with_spin_orbit_eV_per_atom": -3.255, "band_gap_with_spin_orbit_eV": 0.0, "states_at_fermi_level_with_spin_orbit_per_eV_per_atom": 0.24, "dimensions_of_bonding": 3, "is_polar": false, "nearest_neighbours_Å": {"Ta–O": 1.93, "Ca–O": 2.23, "Ba–O": 2.94}, "neighbours": {"Ba": "12 O at 2.94 Å [BaO₁₂ cuboctahedron]", "Ca": "6 O at 2.23 Å [CaO₆ octahedron]", "Ta": "6 O (2 at 1.93 and 4 at 2.08 Å) [TaO₆ octahedron]", "O1": "2 Ta at 2.08 Å (180° apart) and 4 Ba at 2.94 Å", "O2": "1 Ta at 1.93 Å, 1 Ca at 2.23 Å and 4 Ba at 2.94 Å"}, "shortest_distances_of_other_pairs_Å": {"Ba–Ca": 3.6, "Ba–Ta": 3.6}, "lowest_mixture_of_other_formulas": [{"formula": "Ba3CaTa2O9", "space_group": "P-3m1", "share_of_atoms": 0.75, "formation_energy_eV_per_atom": -3.345, "structure_is_from": "the Materials Project"}, {"formula": "Ba5Ta4O15", "space_group": "P-3m1", "share_of_atoms": 0.24, "formation_energy_eV_per_atom": -3.315, "structure_is_from": "the Materials Project"}, {"formula": "Ta", "space_group": "P-42_1m", "share_of_atoms": 0.01, "formation_energy_eV_per_atom": -0.01, "lies_below_the_elements_reference": true, "structure_is_from": "the Materials Project"}], "energy_above_that_mixture_meV_per_atom": 50}, "notes_on_the_results": {"notes": ["Through its 12 O, Ba shares faces with 6 Ba, 2 Ca and 6 Ta, and corners with 12 Ba. Through its 6 O, Ca shares faces with 8 Ba, and corners with 6 Ta. Through its 6 O, Ta shares faces with 8 Ba, and corners with 2 Ca and 4 Ta (Ta–O–Ta 180°).", "Its Fermi level lies about 0.3 eV above a gap of about 3.7 eV, with 1 electron between them for every 20 atoms. A functional without exact exchange, or a high symmetry, can spread out a carrier that the real crystal traps."]}, "run_times": {"relaxation_and_ground_state": ["The learned potential PET-MAD, first guess at the structure, which DFT may not use (20 atoms): 14 s on 4 vCPUs (Intel Xeon).", "r²SCAN single point, 7 runs: from 6 s (20 atoms, 4×4×4 k-mesh, light settings) to 18 s (40 atoms, 32 k-points, spin-polarised, light settings) on 4 vCPUs, summing to 87 s.", "r²SCAN single point, 3 runs (spin-polarised): from 10 s (40 atoms, 32 k-points, light settings) to 11 s (20 atoms, 7×7×7 k-mesh) on 16 vCPUs (AMD EPYC), summing to 32 s.", "r²SCAN relaxation (20 atoms, 5×5×5 k-mesh, 4 steps): 9 s on 16 vCPUs (AMD EPYC).", "r²SCAN single point with band energies (20 atoms, 6×6×6 k-mesh, bands at 47 k-points): 10 s on 16 vCPUs (AMD EPYC).", "r²SCAN single point with density of states (20 atoms, 4×4×4 k-mesh, 8×8×8 k-mesh for the density of states): 19 s on 4 vCPUs (Intel Xeon).", "r²SCAN+SOC single point with density of states (20 atoms, 4×4×4 k-mesh, 8×8×8 k-mesh for the density of states): 17 s on 16 vCPUs (AMD EPYC).", "Together these used 26 vCPU-minutes."]}}